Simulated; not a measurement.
{"formula": "Ag6Ga8Sn", "space_group": "R-3", "property": "Bader charges", "method": {"name": "r²SCAN, with Bader's analysis of the density", "program": "our DFT code", "known_error": "In our tests on over 100 crystals, our DFT code's and VASP's mean charges of an element differed by 0.01 e in the median, and by about 0.3 e at most, in perchlorates, where our DFT code's match a calculation with all the electrons."}, "notes": ["A Bader charge is not an oxidation state: in a salt it's usually smaller, and in an alloy it also counts how the atoms share the space.", "Our own script averages the atoms' charges, and gives any maximum of the density on a bond between two like atoms of a non-metal or metalloid to those atoms.", "Electrons between the atoms, as in an electride, count as an atom's unless the density has a maximum there.", "The values leave out spin–orbit coupling.", "The remaining notes are on the crystal's structure and ground state.", "r²SCAN puts grey tin, the reference for Sn, about 0.1 eV per atom too far below white tin, the metal (against the real difference in Mehl et al., arXiv:2010.07168). So a metal's formation energy can be about 0.1 eV too high for each Sn atom, as our fit to measured intermetallics also finds, with a wide scatter. That changes its energy above the hull only where elemental Sn is a competing phase."], "structure": {"cell": {"a": 7.813, "c": 15.639}, "sites": [["Ag", "18f", 0.0416, 0.2335, 0.6446], ["Ga", "6c", 0, 0, 0.2133], ["Ga", "18f", 0.0049, 0.6759, 0.5245], ["Sn", "3a", 0, 0, 0]], "relaxed_in": "r²SCAN", "starting_structure": "a calculated one from the Alexandria database"}, "values": {"mean_charges_e": {"Ag": -0.15, "Ga": 0.07, "Sn": 0.3}, "mean_basin_volumes_Å3": {"Ag": 19.1, "Ga": 17.1, "Sn": 23.8}}, "ground_state": {"method": "r²SCAN", "program": "our DFT code", "energy_above_hull_meV_per_atom": 88, "magnetic_order": "none"}, "run_times": {"this_property": ["Our DFT code, r²SCAN single point with Bader charges (15 atoms, 7×7×7 k-mesh): 11 s on 16 vCPUs (AMD EPYC)."]}}